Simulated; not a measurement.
{"formula": "HoZrSb", "space_group": "I4/mmm", "property": "Mössbauer parameters", "of": {"nucleus": "121Sb"}, "method": {"name": "r²SCAN+rVV10", "program": "our DFT code", "known_error": "In our tests its isomer shifts missed 16 measured ones by 0.5 mm/s on average, and its quadrupole couplings missed 83 measured ones of various elements, three of them Sb's, by 10% in the median."}, "notes": ["The parameters are for atoms at rest. Velocities are for the γ ray of 37.13 keV. The coupling is eQVzz, for the ground level's tabulated quadrupole moment Q of −543 mb (Stone, IAEA, INDC(NDS)-0833, 2021).", "The hyperfine field rests on the calculated magnetic order, leaves out its orbital and dipolar parts, and isn't given as a value. At Sb in Pd₂MnSb it was 15% too large (Phys. Rev. C 13, OSTI 7362589).", "The isomer shift is against InSb, from the density at the nucleus by a straight line that is fitted to the measured shifts of 16 sites. In our tests that line put InSb itself at +0.47 mm/s, and not at zero. How well it ranks similar crystals hasn't been tested. Any hyperfine field from the 4f moments of Ho is left out.", "Spin–orbit coupling is left out, which can move the gradients at and beside Sb. In our tests it moved some heavy elements' by next to nothing, and Bi's in Bi₂Se₃ by over half.", "The gradients are those of the magnetic state, whose order, uneven filling of the orbitals or slight distortion can give a site a gradient or an asymmetry that the structure's symmetry forbids.", "The remaining notes are on the crystal's structure and ground state.", "Ho is calculated as trivalent, with its 4f electrons held in the core, so their moment and levels are left out. Its PAW file is pslibrary's, regenerated with an added f projector that was set by agreement with VASP.", "The ground state's values with spin–orbit coupling are our DFT code's without it, plus the changes that VASP finds in r²SCAN, since our DFT code can't add it with our PAW files that hold 4f electrons in the core."], "caution": "The crystal's structure or ground state is in some doubt; see the notes after the results.", "values": {"sites": {"Sb": {"isomer_shift_mm_per_s": 2.15, "quadrupole_coupling_mm_per_s": -0.9, "Vzz_1e21_V_per_m2": 2.05, "asymmetry": 0, "Vzz_axis": "along c (towards a neighbouring Ho)", "contact_hyperfine_field_T": null}}}, "structure": {"cell": {"a": 4.24, "c": 16.494}, "sites": [["Ho", "4e", 0, 0, 0.1766], ["Zr", "4c", 0, 0.5, 0], ["Sb", "4e", 0, 0, 0.366]], "relaxed_in": "r²SCAN+rVV10", "starting_structure": "a calculated one from the Materials Project"}, "ground_state": {"method": "r²SCAN+rVV10", "program": "our DFT code", "energy_above_hull_meV_per_atom": 0, "magnetic_order_without_4f_moments": "ferromagnetic", "kind_of_order_is_decided_in_this_method": false}, "notes_on_the_results": {"notes": ["At Sb the calculation gives a contact hyperfine field of −0.3 T, counted as positive along the crystal's net spin moment.", "By Löwdin's projections, Sb's valence shell holds 1.45 s and 3.81 p electrons, of which the p orbital along the axis of Vzz holds 1.27 electrons, and the two across it 1.27 each on average. These counts move charge from anions to cations, so they compare only between sites with like neighbours, and to about 0.03 electron. In our tests an imbalance of under 0.2 electron followed the gradient poorly. In a few test crystals an s electron was worth about −19 mm/s of shift, and a p electron +1.", "The remaining notes are on the crystal's structure and ground state.", "The magnetic order is undecided, since the lowest states are too close to rank with confidence. DFT often gives a metal weak moments, outside its 4f shells, that the real one lacks, so this one's may not be real."]}, "run_times": {"this_property": ["Our DFT code, r²SCAN+rVV10 single point with electric field gradients, 2 runs (6 atoms, spin-polarised): 36 s (1,600 k-points) and 57 s (2,700 k-points) on 16 vCPUs (AMD EPYC).", "Our DFT code, r²SCAN+rVV10 single point (6 atoms, 576 k-points, spin-polarised): 48 s on 4 vCPUs (AMD EPYC).", "Together these used 28 vCPU-minutes."]}}